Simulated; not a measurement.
{"formula": "Sc4FeAu3", "space_group": "P4/mmm", "property": "magnetocrystalline anisotropy and orbital moments", "method": {"name": "r²SCAN with spin–orbit coupling, in the projected form, by second variation, summed by tetrahedra", "program": "dft", "known_error": "On 20 ferromagnetic metals in our tests, given their measured structures and orders, it had the measured easy direction for 16 and the anisotropy constant within a factor of two for 10, but another order can reverse its sign. r²SCAN has no unique form for spins that can tilt. On 60 random magnets with small cells, in the DFT code but with smearing, older PAW data and coarser k-meshes, the spin–orbit part in its multicollinear form, which we trust less, differed from the projected form's by a median of 21%, and had the other sign for 6. In the projected form, second variation came within 10% of self-consistent runs for 56 of the 58 of those that had both."}, "notes": ["With so heavy an element, second variation can be a third off a self-consistent result.", "The anisotropy is for 0 K, and includes the dipolar energy. We haven't tested the orbital moments against measurements.", "An element's sites are numbered as they come in the structure.", "The remaining notes are on the crystal's structure and ground state.", "r²SCAN puts the magnetic metals Cr, Fe and Co too low in energy beside many of their compounds, so one that has been made can seem unstable, most of all where that element is among its competing phases.", "r²SCAN can give a metal moments that are too large, or that the real one lacks, and can choose the wrong order."], "caution": "The crystal's structure or ground state is in some doubt; see the notes after the results.", "structure": {"cell": {"a": 3.329, "c": 13.471}, "sites": [["Sc", "2g", 0, 0, 0.1144], ["Sc", "2g", 0, 0, 0.3711], ["Fe", "1c", 0.5, 0.5, 0], ["Au", "1d", 0.5, 0.5, 0.5], ["Au", "2h", 0.5, 0.5, 0.244]], "relaxed_in": "r²SCAN", "starting_structure": "a guess, made by putting other elements into a known structure and scaling its cell"}, "values": {"anisotropy_constant_MJ_per_m3": -0.62, "anisotropy_energy_meV_per_magnetic_atom": -0.58, "easy_plane_at_right_angles_to": "c", "direction_is_clear_of_the_k_point_error": true, "spin_magnetisation_T": 0.09, "orbital_moments_μB": {"spins along c": {"Sc1": 0.005, "Fe": 0.063, "Au1": -0.001}, "spins along a": {"Sc1": -0.006, "Fe": 0.065, "Au1": 0.009}}}, "ground_state": {"method": "r²SCAN", "program": "dft", "energy_above_hull_meV_per_atom": 75, "magnetic_order": "ferromagnetic", "kind_of_order_is_decided_in_this_method": false}, "notes_on_the_results": {"notes": ["Spin–orbit coupling is added to the collinear state by second variation. In r²SCAN the spin moments within atomic spheres are Sc1 −0.34, Fe 2.46 μB. The magnetic atoms are taken to be those of Fe.", "The spins lie in the plane at right angles to c. Along c they cost 0.58 meV per magnetic atom more, so K = −0.62 MJ/m³, to within about 0.19 from the k-points and how they are summed.", "In meV per magnetic atom, the energy along a less that along c is made of −0.205 from spin–orbit coupling in second variation with smearing, −0.354 from removing the smearing and −0.020 from the dipolar fields between the atoms (without a sample's shape). Half the change in each element's spin–orbit energy is Sc +0.088, Fe −0.052, Au +0.513. That splits what two elements cause together equally between them, and would add up to the first part if second order were exact. Here the shares add up to +0.549, which is far from it, so they are at best a rough guide to which element causes the anisotropy.", "Orbital moments are means over a site's atoms, projected on orthogonalised (Löwdin) atomic orbitals, in second variation, and positive where parallel to the atom's spin.", "The anisotropy field 2|K|/M would be 17.4 T, but no field, magnetic hardness or energy product is given as a value where μ₀M is under 0.2 T.", "The dipolar part is summed over the spin density of the run without spin–orbit coupling. It leaves out each atom's field on itself, taking an atom to be all the points that lie nearest to it.", "In its projected form, r²SCAN sees the spin density only along the direction that is being tested, so a tilt of the spins away from that direction has no exchange field.", "By the DFT code's own check, second variation's spin–orbit part may be off even in sign, through terms of higher order in the coupling or too coarse a k-mesh.", "The finest k-mesh has 9,801 points. The directions' energies are summed on it by tetrahedra, which have no smearing but converge more slowly with the k-mesh. The density, the spin and orbital moments and the elements' shares have a Gaussian smearing of 0.1 eV. The PAW data and the cutoff, of 561 eV, are the defaults of the DFT code.", "The remaining notes are on the crystal's structure and ground state.", "The magnetic order is undecided, since the lowest states are too close to rank with confidence."]}, "run_times": {"this_property": ["r²SCAN single point (8 atoms, 363 k-points, spin-polarised): 30 s on 4 vCPUs (Intel Xeon).", "NumPy and SciPy, dipolar sum over the spin density: 5 s on 4 vCPUs (Intel Xeon).", "r²SCAN single point with force-theorem magnetic anisotropy, continued from the converged state, 2 runs (8 atoms, 363 k-points, spin-polarised): 4.2 min (2,904-point k-mesh for the non-self-consistent bands) and 7.5 min (9,801-point k-mesh for the non-self-consistent bands) on 4 vCPUs (Intel Xeon).", "Together these used 49 vCPU-minutes."]}}